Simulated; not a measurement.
{"formula": "VCo3Ni4", "space_group": "I4/mmm", "property": "orbital make-up of the electronic states", "method": {"name": "r²SCAN, with Löwdin's projections of the states", "program": "our DFT code", "known_error": "In our tests on 61 crystals, our DFT code and VASP agreed within 0.05 eV on a centre and 1 point on a share nine times in ten, but another choice of orbitals often changes a share by 10 to 60% of itself, and typically moves a centre by 0.1 eV, or by 0.3 for an early metal's d and 0.7 for a metal's p."}, "notes": ["Our DFT code projects the states on free atoms' orbitals, made orthogonal by Löwdin's method, and our own script averages over energy, so counts and shares are approximate.", "A shell's centre is the mean energy of the middle 80% of its filled states, over all its element's atoms, and its marks are the means around their 10% and 90% points. Its count includes its share of the bonds, so a formally empty shell has one too.", "Energies are from the Fermi level, and states are counted down to −12 eV, or −17 for V 3d. A shell may have gaps between its marks, so its centre is a mean and needn't be a level. Weight in a distant band can pull a mark far out, and the centre too.", "Densities of states are of both spins, and are converged to about 5%, except beside narrow peaks and in dips. Those at the Fermi level are averaged over about 0.1 eV, so beside a steep edge they take in its tail.", "The rest of the states lies in shells that aren't named, such as most elements' outer s, or in no orbital, as between the atoms. Most metals' empty p shells aren't projected on, so their neighbours' counts and shares take in part of that weight.", "The remaining notes are on the crystal's structure and ground state.", "r²SCAN puts the magnetic metals Cr, Fe and Co too low in energy beside many of their compounds, so one that has been made can seem unstable, most of all where that element is among its competing phases.", "r²SCAN can give a metal moments that are too large, or that the real one lacks, and can choose the wrong order."], "structure": {"cell": {"a": 3.454, "c": 14.547}, "sites": [["V", "2a", 0, 0, 0], ["Co", "2b", 0, 0, 0.5], ["Co", "4e", 0, 0, 0.2515], ["Ni", "8g", 0, 0.5, 0.1243]], "relaxed_in": "r²SCAN", "starting_structure": "a calculated one from the Alexandria database"}, "values": {"filled_shells": {"V 3d": {"electrons_per_atom": 4.0, "centre_eV": -2.84, "lower_mark_eV": -4.9, "upper_mark_eV": -0.6}, "Co 3d": {"electrons_per_atom": 7.7, "centre_eV": -2.9, "lower_mark_eV": -4.9, "upper_mark_eV": -0.9}, "Ni 3d": {"electrons_per_atom": 8.8, "centre_eV": -2.49, "lower_mark_eV": -4.4, "upper_mark_eV": -1.1}}, "states_at_the_fermi_level_per_eV_per_atom": 0.69, "mean_states_per_eV_per_atom_in_ranges_from_the_fermi_level": {"−1.5 to 0 eV": 1.2, "−0.3 to 0 eV": 0.65, "0 to 0.3 eV": 0.82, "0 to 1.5 eV": 1.17}, "shares_at_the_fermi_level_percent": {"Co 3d": 42, "Ni 3d": 30, "V 3d": 16, "the rest": 12}, "states_at_the_fermi_level_per_eV_per_atom_of_its_element": {"V 3d": 0.92, "Co 3d": 0.78, "Ni 3d": 0.41}}, "ground_state": {"method": "r²SCAN", "program": "our DFT code", "energy_above_hull_meV_per_atom": 61, "magnetic_order": "ferrimagnetic"}, "notes_on_the_results": {"notes": ["Within 1.5 eV of the Fermi level the density of states, per eV and atom and averaged over about 0.1 eV, is highest (2.34) at the lower end of that range. Within 1.5 eV of the Fermi level it is lowest (0.49) at the upper end of that range."]}, "run_times": {"this_property": ["Our DFT code, r²SCAN single point with density of states (8 atoms, 11×11×11 k-mesh, 20×20×20 k-mesh for the density of states, spin-polarised): 79 s on 16 vCPUs (AMD EPYC)."]}}